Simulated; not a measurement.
{"formula": "CdCo2F6", "space_group": "P-31m", "property": "electric field gradients and quadrupole couplings", "method": {"name": "r²SCAN+U (U = 2.3 eV on Co)", "program": "dft", "known_error": "In our tests on 74 crystals, none a known magnet or with a U, 83 quadrupole couplings lay typically 10% from the measured ones, but small ones can be far off, and in four salts with nearly degenerate d orbitals Fe's Mössbauer splittings were mostly 1.6 to 3 times too large."}, "notes": ["The gradients are for atoms at rest. Vzz is the tensor's principal value of largest size. A coupling is the size of eQVzz/h, for the isotope's tabulated quadrupole moment Q (Stone, IAEA, INDC(NDS)-0833, 2021).", "The gradients are those of the magnetic state, whose order, uneven filling of the orbitals or slight distortion can give a site a gradient or an asymmetry that the structure's symmetry forbids. Where it makes a site's atoms differ, the largest is given. An NQR line leaves out the hyperfine field of that order, which would split it.", "The remaining notes are on the crystal's structure and ground state.", "In our tests on five chlorides and bromides, the gap in r²SCAN with a U was up to 1.5 eV too narrow. We have tested no fluoride, whose gap may be several eV too narrow.", "r²SCAN+U can choose the wrong magnetic order, or give one to a crystal that really has none."], "caution": "The crystal's structure or ground state is in some doubt; see the notes after the results.", "structure": {"cell": {"a": 5.327, "c": 4.681}, "sites": [["Cd", "1a", 0, 0, 0], ["Co", "2d", "1/3", "2/3", 0.5], ["F", "6k", 0.3471, 0, 0.2719]], "relaxed_in": "r²SCAN+U (U = 2.3 eV on Co)", "starting_structure": "a calculated one from the Alexandria database"}, "values": {"sites": {"Cd": {"Vzz_1e21_V_per_m2": 0.21, "asymmetry": 0.0}, "Co": {"Vzz_1e21_V_per_m2": 9.62, "asymmetry": 0.0, "Vzz_axis": "along c", "isotope": "59Co", "quadrupole_coupling_size_MHz": 97.7, "highest_NQR_line_MHz": 20.9}, "F": {"Vzz_1e21_V_per_m2": -7.37, "asymmetry": 0.47}}}, "ground_state": {"method": "r²SCAN+U", "program": "dft", "energy_above_hull_meV_per_atom": 25, "magnetic_order": "antiferromagnetic", "kind_of_order_is_decided_in_this_method": false}, "notes_on_the_results": {"notes": ["By Löwdin's projections, Co's d orbitals hold 7.19 electrons, and dxy + dx²−y² − (dxz + dyz)/2 − dz² is +0.30, with z along the axis of Vzz. These counts move charge from anions to cations, so they compare only between sites with like neighbours, and to about 0.03 electron. A positive imbalance makes Vzz more positive, but uneven p orbitals, which aren't counted, often outweigh it.", "The remaining notes are on the crystal's structure and ground state.", "The magnetic order is undecided, since the lowest states are too close to rank with confidence.", "The gap depends on the order: in r²SCAN+U and on the same k-points, another state, with a net moment of 6.0 μB per formula unit, has a gap that is 0.12 eV narrower.", "The electrons with a U may settle in several states, and this is the lowest that a search found in this cell."]}, "run_times": {"this_property": ["r²SCAN+U single point with electric field gradients (18 atoms, 196 k-points, spin-polarised): 10 s on 16 vCPUs (Intel Xeon).", "r²SCAN+U single point (18 atoms, 196 k-points, spin-polarised): 19 s on 16 vCPUs (Intel Xeon).", "Together these used 7.7 vCPU-minutes."]}}